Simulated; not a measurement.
{"formula": "Na2NiMnO4", "space_group": "P2/m", "property": "band gap", "method": {"name": "HSE06, without phonons or spin–orbit coupling", "program": "dft", "known_error": "In our tests on 44 magnetic insulators of 3d metals, HSE06 missed the measured gap, mostly an edge of absorption, by 0.7 eV on average, and was usually too wide."}, "notes": ["The least direct gap is taken within one spin.", "HSE06's band edges were sought on its k-mesh, at points where the ground state's bands lie at or near their edges, and where its own levels pointed to a narrower gap. So a place that symmetry doesn't fix is usually taken from those bands, and is only rough.", "Coordinates of k are in the reciprocal axes of the conventional cell.", "The remaining notes are on the crystal's structure and ground state.", "r²SCAN+U can choose the wrong magnetic order, or give one to a crystal that really has none."], "caution": "The crystal's structure or ground state is in some doubt; see the notes after the results.", "values": {"band_gap_eV": 1.8, "gap_type": "between opposite spins", "valence_top_at": "zone-boundary point k = (0.5, 0, 0)", "conduction_bottom_at": "near k = (0.24, 0.29, 0.25)", "least_direct_gap_eV": 2.63, "least_direct_gap_at": "zone-boundary point k = (0.5, 0, 0)", "sizes_of_the_largest_moments_within_atomic_spheres_μB": {"Mn": 2.7, "Ni": 1.68}}, "structure": {"cell": {"a": 5.196, "b": 2.951, "c": 5.518, "beta": 108.16}, "sites": [["Na", "1a", 0, 0, 0], ["Na", "1e", 0.5, 0.5, 0], ["Ni", "1f", 0, 0.5, 0.5], ["Mn", "1g", 0.5, 0, 0.5], ["O", "2m", 0.2557, 0, 0.6964], ["O", "2n", 0.2877, 0.5, 0.3021]], "relaxed_in": "r²SCAN+U (U = 2.4 eV on Ni and 1.7 eV on Mn)", "starting_structure": "a guess, made by putting other elements into another crystal's structure, and relaxing or resizing it with learned potentials"}, "ground_state": {"method": "r²SCAN+U", "program": "dft", "energy_above_hull_meV_per_atom": 20, "band_gap_eV": 0.75, "magnetic_order": "ferrimagnetic", "kind_of_order_is_decided_in_this_method": false}, "notes_on_the_results": {"notes": ["The valence top is in the minority spin, and the conduction bottom in the other.", "The remaining notes are on the crystal's structure and ground state.", "The crystal lies 20 meV per atom above another structure of this formula, one from our own calculations in space group P2/c.", "The magnetic order is undecided, since the lowest states are too close to rank with confidence.", "The gap depends on the order: in r²SCAN+U and on the same k-points, another state, with opposed spins and no net moment, has a gap that is 0.16 eV wider."]}, "run_times": {"this_property": ["HSE06 single point with band energies (8 atoms, 96 k-points, bands at 3 k-points, spin-polarised): 8 s on 16 vCPUs (AMD EPYC)."]}}